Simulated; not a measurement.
{"formula": "Sr4Ta3O10", "space_group": "I4/mmm", "property": "Bader charges", "method": {"name": "r²SCAN, with Bader's analysis of the density", "program": "our DFT code", "known_error": "In our tests on over 100 crystals, our DFT code's and VASP's mean charges of an element differed by 0.01 e in the median, and by about 0.3 e at most, in perchlorates, where our DFT code's match a calculation with all the electrons."}, "notes": ["Sites are numbered by element in the order of the structure's list, and are given only where an element's atoms differ by 0.05 e or more.", "A Bader charge is not an oxidation state: in a salt it's usually smaller, and in an alloy it also counts how the atoms share the space.", "Our own script averages the atoms' charges, and gives any maximum of the density on a bond between two like atoms of a non-metal or metalloid to those atoms.", "Electrons between the atoms, as in an electride, count as an atom's unless the density has a maximum there.", "The values leave out spin–orbit coupling."], "values": {"mean_charges_e": {"Sr": 1.6, "Ta": 2.59, "O": -1.42}, "charges_of_unlike_sites_e": {"Ta1": 2.53, "Ta2": 2.62, "O1": -1.41, "O2": -1.4, "O3": -1.45, "O4": -1.41}, "mean_basin_volumes_Å3": {"Sr": 16.8, "Ta": 9.8, "O": 13.6}}, "structure": {"cell": {"a": 4.032, "c": 28.662}, "sites": [["Sr", "4e", 0, 0, 0.2964], ["Sr", "4e", 0, 0, 0.4313], ["Ta", "2a", 0, 0, 0], ["Ta", "4e", 0, 0, 0.1407], ["O", "4c", 0, 0.5, 0], ["O", "4e", 0, 0, 0.0708], ["O", "4e", 0, 0, 0.2118], ["O", "8g", 0, 0.5, 0.1403]], "relaxed_in": "r²SCAN", "starting_structure": "a calculated one from the Open Quantum Materials Database"}, "ground_state": {"method": "r²SCAN", "program": "our DFT code", "energy_above_hull_meV_per_atom": 77, "magnetic_order": "none"}, "run_times": {"this_property": ["Our DFT code, r²SCAN single point with Bader charges (17 atoms, 400 k-points): 32 s on 4 vCPUs (AMD EPYC)."]}}